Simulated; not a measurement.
{"formula": "SrYBO4", "space_group": "P2_1/m", "property": "lattice thermal conductivity", "of": {"temperature_K": 300}, "method": {"name": "the phonons' Boltzmann equation by relaxation times, with three-phonon and isotope scattering, and wave-like tunnelling between branches, on forces from r²SCAN", "program": "The DFT code and phono3py 4.13, with our own scripts for the force constants", "known_error": "In our tests near 300 K, some in PBEsol, crystals that were too anharmonic for this method or had imaginary modes came out at 0.3 to 4 times the measured value."}, "notes": ["The crystal is taken as perfectly ordered, and any mixing of its elements on one kind of site, as in a solid solution, would usually lower the conductivity, and greatly if their masses differ widely.", "An element's sites are numbered in the order in which the structure lists them.", "Wavevectors q are in the reciprocal axes of the conventional cell.", "The remaining notes are on the crystal's structure and ground state.", "The gap in r²SCAN is typically 20 to 30% too narrow, by our tests."], "caution": "Some of these results are doubtful; see the notes after them.", "structure": {"cell": {"a": 5.016, "b": 5.213, "c": 6.773, "beta": 108.11}, "sites": [["Sr", "2e", 0.2023, 0.25, 0.4256], ["Y", "2e", 0.2826, 0.25, 0.961], ["B", "2e", 0.714, 0.25, 0.8051], ["O", "2e", 0.8728, 0.25, 0.0358], ["O", "2e", 0.9048, 0.25, 0.6759], ["O", "4f", 0.4723, 0.5226, 0.2348]], "relaxed_in": "r²SCAN", "starting_structure": "a calculated one from the Alexandria database"}, "values": {"conductivity_W_per_m_K": null}, "ground_state": {"method": "r²SCAN", "program": "dft", "energy_above_hull_meV_per_atom": 62, "magnetic_order": "none"}, "notes_on_the_results": {"notes": ["The conductivity isn't settled, since the fitted force constants give imaginary phonons, among them one of 15i cm⁻¹ at q = (2/7, 0, −1/5) (in the Brillouin zone of P2_1/m), moving the atoms mostly along b, with 49% of its kinetic energy on Y and 45% on O (32% on O1 and 12% on O3), so the crystal may be unstable at 0 K in this method, though the error from the fit or the k-points can be as large in a soft mode.", "With the imaginary modes simply left out, phono3py gives 1.9 W/(m K) at 300 K, as a mean over directions, with principal values from 1.3 to 2.3. That is by relaxation times and tunnelling, and without four-phonon scattering. It may be far off, and counts as no value. In our test in DFT, five real crystals with modes of up to 110i cm⁻¹ came out at 0.3 to 1.9 times their measured conductivities.", "Its harmonic spectrum, by frozen waves, leaves it unsettled whether any mode is imaginary. The lowest came out at 13i cm⁻¹ at q = (1/4, 0, −1/8).", "The remaining notes are on the crystal's structure and ground state.", "The crystal lies 62 meV per atom above another structure of this formula, one built by analogy with a form of CaYBO₄, in space group Pnma."]}, "run_times": {"this_property": ["Drawing of randomly displaced supercells: 2 s on 4 vCPUs (AMD EPYC).", "r²SCAN single point, 36 runs: from 19 s (42 atoms, 6 k-points) to 57 s (70 atoms, 4 k-points) on 4 vCPUs (Intel Xeon), summing to 22 min.", "r²SCAN single point, 68 runs: from 6 s (56 atoms, 2×2×2 k-mesh) to 40 s (70 atoms, 2×2×2 k-mesh) on 16 vCPUs (Intel Xeon), summing to 15 min.", "r²SCAN DFPT permittivity and Born charges with their ground state (14 atoms, 60 k-points, further k-points of its own for the field's response): 15 s on 16 vCPUs (Intel Xeon).", "phono3py, harmonic phonons, after a fit of force constants to given forces (14 atoms, 567 q-points): 87 s on 16 vCPUs (Intel Xeon).", "phono3py, phonon Boltzmann transport by relaxation times with three-phonon scattering, after a fit of force constants to given forces (14 atoms, 567 q-points): 4.4 min on 16 vCPUs (Intel Xeon).", "Together these used 7.2 vCPU-hours."]}}